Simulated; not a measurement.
{"material": "amorphous SiO₂/largely crystalline HfO₂ with an oxide layer of 50% La and 50% Na, at 10.9×10¹⁴ cations/cm²", "family": "thinner and thicker dipole layers between amorphous silica and largely crystalline hafnia", "design": {"dopant": "Na", "codopant": "La", "share": 50, "cations": 12}, "added_cations_1e14_per_cm2": {"La": 5.44, "Na": 5.44}, "method": "Learned potentials made this structure. NEP89 quenched the two films, and PET-MAD relaxed them, and then, with every mass set to 25 u, melted the middle of the stack at 5000 K, held it at 3200 K for 4.5 ps, cooled it to 1400 K in 9 ps and then to 100 K, and relaxed it. r²SCAN at 500 eV (PAW, Γ point, dipole correction) then relaxed it for up to 12 steps, towards 0.12 eV/Å. Atoms tagged 0 stayed where the potentials put them, and those tagged 2 moved as one body. The undoped stacks' and crystalline oxides' values were calculated beforehand in the DFT code, with the same PAW files. A threshold shift is the vacuum step of a blank, which is the same stack with a layer of HfO₂, less this stack's. The blank's layer has as many cations as this one. What HSE06 adds to the blank is taken from a blank with eight. No cell was tested for whether bonds still join the silica to the hafnia.", "check_against_measurements": "At this dose the method failed its check. With La, Al and Y, mean shifts from the blank were 0.37 V off, where predicting no shift gives 0.29, though the three came out in the measured order. From the stack with no layer, which wasn't the check's zero, they were 0.20 V off. The measured values were interpolated or scaled from other doses, and the other elements and quantities are unchecked at this one. Measured with La alone, in other stacks: −55 mV for each 10¹⁴/cm² (Suarez-Segovia et al., IEEE Electron Device Letters), and −0.35 V from a cap of unknown dose (Sato et al., VLSI Symposium 2008). No measured shift was compared for Na.", "limits": "There is no silicon channel, gate metal or fixed charge, and the layer was put at the interface by hand. The potentials have no explicit long-range electrostatics. PET-MAD's energies favour large dipoles more than r²SCAN's do, so it probably exaggerates differences between layers. The slab's free faces can set its gap. The melt's height is fixed by an assumed volume for each oxide, which the added thickness mostly repeats.", "note": "This is one small glass. Its step scatters from glass to glass by 0.6 to 1.2 V, depending on the layer, so only the mean of many is a prediction. A state's shares are as the DFT code divides it among the atoms, and another division would give other shares.", "zero_of_the_shifts": "The blank only adds HfO₂ to HfO₂, which should shift nothing, yet its vacuum step lies 0.41 ± 0.05 V from that of the stack with no layer, for an unknown cause. So the zero of these shifts is unsure by about that much, and those from the blank were mostly more negative than the measured ones.", "threshold_shift_of_all_cells_V": {"mean": -1.613, "standard_error": 0.081, "cells": 126, "mean_from_the_stack_with_no_layer": -1.198}, "r2SCAN": {"vacuum_step_hafnia_less_silica_eV": -0.595, "slab_gap_eV": 4.007, "highest_filled_state_shares": {"Si": 0.02, "O": 0.93, "Hf": 0.01, "La": 0.02, "Na": 0.02}, "lowest_empty_state_shares": {"Si": 0.0, "O": 0.4, "Hf": 0.6, "La": 0.0, "Na": 0.0}, "threshold_shift_V": -1.655, "largest_force_left_eV_per_angstrom": 0.157, "dopants": {"La": {"effective_coordination_number": 5.33, "oxygen_bond_angstrom": 2.423, "share_of_its_oxygens_on_Si": 0.54, "share_of_its_oxygens_on_Hf": 0.46}, "Na": {"effective_coordination_number": 4.07, "oxygen_bond_angstrom": 2.364, "share_of_its_oxygens_on_Si": 0.65, "share_of_its_oxygens_on_Hf": 0.35}}, "Si_O_Si_bridges": 39, "oxygens_on_one_Si": 18, "O_O_bonds": 0}, "structure_from_the_learned_potentials": {"cell_angstrom": [10.5, 10.5, 30.0], "elements": "Si O O O O Si Si O O O Si O Si O O Si Si O Si Si O O O O O O O Si O O Si O O O O O O O Si O Si Si O O Si O Si O O O O Si O O O O Si O O O Si O O Si O O Si O O Si Si Si O Hf Hf O O O O O O O O Hf O Hf O O O O O Hf O Hf O Hf O O O O O Hf Hf O O Hf Hf O O O O O Hf Hf O O O O Hf Hf O O O O Hf Hf O O O O Hf Hf O O Hf Hf O Hf Hf O O O Hf O La O Na Na O Na Na O O La O O O La La O O Na Na O La O O La", "tags": "000001011011011100101010101100101100001101100101011011011110000110100100221222121111112221212121122121112212111222111122122112111222222112212211111111111111111111111111", "positions_angstrom": [[2.89, 8.423, 5.806], [7.888, 6.806, 6.154], [8.286, 2.009, 7.133], [9.665, 8.575, 5.658], [4.387, 8.602, 5.231], [9.343, 0.214, 12.288], [6.776, 9.222, 8.688], [4.094, 3.418, 9.868], [0.64, 3.568, 15.81], [8.072, 8.752, 7.824], [1.407, 7.681, 15.616], [6.546, 0.208, 14.693], [1.938, 3.24, 6.873], [6.875, 10.401, 9.777], [1.64, 9.263, 15.316], [8.834, 5.084, 9.881], [1.843, 8.073, 8.347], [3.144, 2.26, 6.394], [6.242, 6.629, 10.556], [1.388, 6.0, 6.348], [6.142, 2.188, 10.594], [4.971, 0.527, 5.641], [3.258, 7.129, 12.305], [1.742, 9.541, 5.449], [9.635, 6.088, 10.814], [8.966, 5.626, 8.342], [7.21, 5.287, 10.271], [0.29, 3.041, 17.282], [0.643, 9.047, 7.806], [0.4, 2.81, 6.569], [10.443, 2.21, 10.075], [2.182, 4.626, 6.11], [4.287, 9.377, 14.174], [9.411, 9.122, 12.146], [7.006, 9.18, 5.396], [5.868, 2.868, 6.085], [1.496, 6.551, 7.879], [10.315, 5.756, 6.05], [3.161, 6.692, 10.793], [6.663, 7.888, 9.615], [8.16, 8.385, 6.229], [6.544, 0.716, 11.167], [7.851, 0.885, 12.059], [10.125, 0.452, 6.178], [8.85, 5.644, 6.719], [1.403, 2.777, 10.646], [0.329, 9.528, 6.268], [2.278, 7.895, 9.906], [4.987, 1.571, 8.145], [9.382, 3.488, 9.964], [2.367, 5.264, 10.535], [9.874, 1.693, 7.15], [9.74, 0.628, 13.8], [5.391, 0.211, 12.18], [2.157, 7.042, 5.371], [4.666, 6.403, 10.17], [5.155, 0.18, 13.847], [9.193, 2.869, 17.2], [5.18, 4.625, 14.004], [5.635, 9.435, 7.561], [4.702, 1.822, 6.552], [6.578, 3.609, 8.447], [3.113, 8.473, 7.423], [3.632, 5.885, 16.722], [10.183, 1.048, 11.156], [1.97, 3.516, 8.458], [2.498, 3.778, 9.939], [10.328, 1.296, 8.635], [8.047, 4.34, 6.255], [5.426, 2.727, 9.243], [7.188, 3.207, 6.977], [5.518, 9.542, 5.947], [3.457, 2.172, 22.942], [10.456, 0.702, 24.335], [1.501, 7.482, 19.062], [6.953, 2.171, 22.946], [5.202, 4.659, 24.711], [5.208, 7.1, 24.762], [5.174, 9.237, 20.876], [5.209, 9.908, 24.708], [0.339, 7.117, 14.537], [10.301, 6.24, 19.086], [3.72, 1.164, 19.635], [5.198, 2.554, 19.115], [4.3, 1.522, 14.344], [10.404, 4.858, 20.605], [10.454, 4.699, 22.754], [10.451, 7.423, 22.949], [10.462, 9.95, 22.75], [7.353, 8.921, 19.018], [1.709, 9.906, 24.706], [4.878, 3.221, 15.308], [3.454, 4.7, 22.756], [3.538, 5.032, 20.69], [10.455, 2.174, 22.948], [6.991, 4.97, 20.564], [1.688, 8.708, 21.09], [3.455, 7.42, 22.952], [8.703, 4.659, 24.71], [8.677, 8.775, 21.179], [6.959, 7.419, 22.943], [10.378, 10.078, 20.71], [8.765, 7.472, 19.56], [7.596, 7.633, 14.665], [1.709, 1.847, 24.758], [3.458, 0.701, 24.333], [3.266, 9.965, 20.602], [8.701, 7.103, 24.769], [8.704, 6.125, 21.045], [1.472, 0.768, 20.6], [8.758, 3.654, 21.006], [3.461, 9.945, 22.751], [6.955, 5.953, 24.338], [8.703, 3.289, 23.237], [5.227, 3.495, 21.096], [1.327, 1.736, 17.643], [2.82, 6.774, 15.539], [3.484, 4.348, 16.283], [6.954, 0.704, 24.337], [8.704, 8.539, 23.234], [10.373, 8.842, 19.159], [1.702, 4.655, 24.71], [8.709, 9.912, 24.702], [3.148, 6.348, 18.211], [6.511, 0.707, 16.747], [1.704, 8.536, 23.234], [3.466, 3.736, 19.144], [1.829, 6.066, 20.573], [8.382, 0.201, 16.674], [5.203, 1.852, 24.764], [5.204, 3.291, 23.236], [5.208, 8.537, 23.235], [1.699, 7.098, 24.764], [6.956, 9.949, 22.753], [10.45, 5.951, 24.34], [7.121, 10.169, 20.52], [8.826, 0.748, 20.551], [1.706, 3.289, 23.234], [3.452, 5.951, 24.342], [5.209, 9.709, 17.031], [8.703, 1.852, 24.764], [6.956, 4.697, 22.755], [1.987, 2.375, 19.507], [6.499, 0.99, 19.065], [5.271, 7.114, 14.12], [0.489, 3.705, 18.833], [9.574, 8.257, 10.006], [2.271, 9.018, 13.059], [6.517, 6.89, 12.109], [7.443, 4.801, 17.124], [1.761, 4.921, 14.509], [1.645, 3.544, 21.14], [6.72, 3.789, 18.959], [3.097, 0.015, 16.714], [0.911, 7.577, 17.124], [7.288, 6.3, 18.888], [8.561, 4.386, 13.532], [9.085, 9.237, 15.205], [8.966, 2.65, 14.852], [4.719, 1.959, 17.177], [6.739, 2.743, 15.832], [8.484, 2.344, 19.161], [6.587, 4.042, 12.316], [5.175, 6.378, 16.566], [8.942, 6.524, 13.066], [3.0, 9.022, 18.817], [5.172, 6.116, 20.52], [5.366, 7.757, 18.559]]}, "structure_after_r2SCAN": {"cell_angstrom": [10.5, 10.5, 30.0], "elements": "Si O O O O Si Si O O O Si O Si O O Si Si O Si Si O O O O O O O Si O O Si O O O O O O O Si O Si Si O O Si O Si O O O O Si O O O O Si O O O Si O O Si O O Si O O Si Si Si O Hf Hf O O O O O O O O Hf O Hf O O O O O Hf O Hf O Hf O O O O O Hf Hf O O Hf Hf O O O O O Hf Hf O O O O Hf Hf O O O O Hf Hf O O O O Hf Hf O O Hf Hf O Hf Hf O O O Hf O La O Na Na O Na Na O O La O O O La La O O Na Na O La O O La", "tags": "000001011011011100101010101100101100001101100101011011011110000110100100221222121111112221212121122121112212111222111122122112111222222112212211111111111111111111111111", "positions_angstrom": [[2.89, 8.423, 5.806], [7.888, 6.806, 6.154], [8.286, 2.009, 7.133], [9.665, 8.575, 5.658], [4.387, 8.602, 5.231], [9.226, 0.076, 12.212], [6.776, 9.222, 8.688], [4.079, 3.404, 9.875], [0.273, 3.571, 15.297], [8.072, 8.752, 7.824], [1.136, 7.598, 15.223], [6.036, 0.157, 14.34], [1.938, 3.24, 6.873], [6.92, 10.448, 9.691], [1.218, 9.209, 15.098], [8.806, 5.07, 9.881], [1.843, 8.073, 8.347], [3.144, 2.26, 6.394], [6.162, 6.648, 10.499], [1.388, 6.0, 6.348], [6.162, 2.206, 10.574], [4.971, 0.527, 5.641], [3.196, 7.125, 12.25], [1.742, 9.541, 5.449], [9.637, 6.048, 10.797], [8.966, 5.626, 8.342], [7.174, 5.344, 10.241], [-0.15, 3.142, 16.778], [0.643, 9.047, 7.806], [0.4, 2.81, 6.569], [10.381, 2.203, 10.086], [2.182, 4.626, 6.11], [3.724, 9.536, 13.8], [9.382, 9.062, 11.771], [7.006, 9.18, 5.396], [5.868, 2.868, 6.085], [1.496, 6.551, 7.879], [10.315, 5.756, 6.05], [3.121, 6.663, 10.752], [6.608, 7.9, 9.583], [8.16, 8.385, 6.229], [6.474, 0.688, 11.078], [7.706, 0.74, 12.082], [10.125, 0.452, 6.178], [8.85, 5.644, 6.719], [1.362, 2.749, 10.634], [0.329, 9.528, 6.268], [2.254, 7.884, 9.899], [4.987, 1.571, 8.145], [9.331, 3.478, 9.912], [2.327, 5.233, 10.536], [9.874, 1.693, 7.15], [9.57, 0.35, 13.763], [5.164, 0.128, 11.824], [2.157, 7.042, 5.371], [4.604, 6.378, 10.084], [4.697, 0.247, 13.426], [8.748, 3.088, 16.687], [4.845, 4.814, 13.718], [5.635, 9.435, 7.561], [4.702, 1.822, 6.552], [6.578, 3.609, 8.447], [3.113, 8.473, 7.423], [3.276, 5.824, 16.386], [10.032, 1.14, 11.229], [1.97, 3.516, 8.458], [2.472, 3.745, 9.948], [10.328, 1.296, 8.635], [8.047, 4.34, 6.255], [5.418, 2.732, 9.237], [7.188, 3.207, 6.977], [5.518, 9.542, 5.947], [2.936, 2.217, 22.418], [9.935, 0.746, 23.811], [1.002, 7.46, 18.583], [6.431, 2.216, 22.423], [4.68, 4.704, 24.188], [4.686, 7.145, 24.239], [4.659, 9.279, 20.362], [4.687, 9.953, 24.184], [0.315, 7.018, 13.978], [9.782, 6.273, 18.632], [3.175, 1.137, 19.009], [4.694, 2.585, 18.623], [3.965, 1.698, 13.728], [9.89, 4.867, 20.105], [9.932, 4.744, 22.231], [9.93, 7.468, 22.426], [9.94, 9.996, 22.227], [6.885, 8.962, 18.532], [1.188, 9.951, 24.182], [4.504, 3.289, 14.848], [2.932, 4.745, 22.232], [3.016, 5.062, 20.149], [9.933, 2.219, 22.425], [6.478, 4.981, 20.048], [1.15, 8.73, 20.552], [2.933, 7.466, 22.428], [8.181, 4.704, 24.186], [8.206, 8.815, 20.671], [6.437, 7.464, 22.42], [9.872, 10.099, 20.163], [8.249, 7.476, 19.103], [7.564, 7.72, 14.713], [1.187, 1.892, 24.234], [2.936, 0.746, 23.809], [2.74, 9.991, 20.068], [8.179, 7.148, 24.246], [8.182, 6.145, 20.589], [0.974, 0.787, 20.111], [8.243, 3.664, 20.467], [2.939, 9.99, 22.228], [6.434, 5.998, 23.815], [8.182, 3.334, 22.713], [4.708, 3.504, 20.577], [0.763, 1.751, 17.177], [2.608, 6.857, 15.252], [3.045, 4.333, 15.865], [6.432, 0.748, 23.814], [8.183, 8.584, 22.711], [9.857, 8.878, 18.551], [1.181, 4.7, 24.187], [8.187, 9.957, 24.179], [2.715, 6.291, 17.857], [6.055, 0.732, 16.274], [1.182, 8.582, 22.71], [2.958, 3.726, 18.642], [1.305, 6.099, 20.11], [7.948, 0.399, 16.447], [4.681, 1.897, 24.241], [4.682, 3.336, 22.713], [4.686, 8.582, 22.712], [1.177, 7.143, 24.24], [6.434, 9.994, 22.23], [9.928, 5.996, 23.816], [6.631, 10.215, 20.025], [8.344, 0.778, 20.001], [1.184, 3.334, 22.711], [2.93, 5.996, 23.818], [4.754, 9.693, 16.619], [8.181, 1.897, 24.24], [6.434, 4.742, 22.232], [1.472, 2.39, 19.002], [5.964, 1.022, 18.649], [4.998, 7.289, 13.968], [0.066, 3.801, 18.316], [9.537, 8.089, 9.783], [1.742, 8.886, 12.708], [6.348, 6.978, 12.048], [7.053, 4.892, 16.598], [1.492, 4.925, 13.996], [1.134, 3.57, 20.626], [6.203, 3.815, 18.417], [2.683, 0.068, 16.29], [0.394, 7.348, 16.621], [6.785, 6.322, 18.444], [8.237, 4.405, 13.222], [9.031, 9.218, 15.539], [8.604, 2.589, 14.398], [4.308, 1.986, 16.661], [6.341, 2.705, 15.307], [7.974, 2.342, 18.562], [6.289, 4.144, 12.138], [4.836, 6.27, 16.29], [8.714, 6.595, 12.96], [2.474, 9.002, 18.309], [4.668, 6.13, 20.076], [4.878, 7.799, 18.166]]}, "run_times": ["melt and quench of 2 cells with the learned potential PET-MAD, 64 runs (168 atoms): 3,001 to 10,819 s each on 4 vCPUs (AMD EPYC, Intel Xeon).", "r²SCAN relaxation, 126 runs (168 atoms): 140 to 1,086 s each on 16 vCPUs (AMD EPYC, Intel Xeon).", "HSE06 single point, 4 runs (168 atoms): 629 to 934 s each on 16 vCPUs (AMD EPYC, Intel Xeon)."]}